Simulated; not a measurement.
{"formula": "Sr2Ca(BO3)2", "space_group": "R-3m", "property": "point defect", "of": {"defect": "Be on B's site"}, "method": {"name": "r²SCAN supercell at one k-point, searched from several starting structures in PBEsol, corrected for its size, and set against HSE06's band edges", "program": "VASP 6.6.1, with our DFT code for the band edges and the permittivity, and pydefect 0.10.1 for the correction", "known_error": "Twenty-four acceptors' levels were 0.26 eV from measured ones on average, and mostly too deep, and localised holes were up to 0.8 eV too deep; formation energies were 0.5 eV off for Schottky and Frenkel pairs, nearly all in halides, and a like calculation of neutral oxygen vacancies was 0.8 eV off."}, "notes": ["Charges from +1 to −1 were calculated, in a supercell of 66 atoms whose images lie 10.0 Å apart. There, at one mean-value k-point, away from Γ, VASP relaxed eight defect structures with PBEsol, and then, with r²SCAN, the best at each charge that the defect held. A relaxation stops, often at its first step in the second functional, once it is predicted to gain under 4 meV more in the first or 8 meV in the second, and that gain is counted. One that runs out of steps may have up to 50 meV left. The size correction (after Kumagai and Oba) uses a static permittivity of 8.8 to 12.8 by axis.", "The remaining notes are on the crystal's structure and ground state.", "The gap in r²SCAN is typically 20 to 30% too narrow, by our tests."], "caution": "Some of these results are doubtful; see the notes after them.", "values": {"host_band_gap_eV": 5.22, "stable_charges": [0, -1], "further_charges_may_be_stable": true, "transition_levels": [{"charges": "0/-1", "above_valence_band_eV": 1.3, "below_conduction_band_eV": 3.92, "kind": "hole localised at the defect"}], "formation_energy_with_fermi_level_at_valence_band_top_eV": {"+1": 1.9, "0": 1.54, "-1": 2.84}, "formation_energy_with_fermi_level_in_mid_gap_eV": 0.23, "growth_for_these_energies": {"favours_the_defect": "most", "chemical_potentials_from_elements_at_0_K_eV": {"Be": -4.86, "B": -6.0}, "in_equilibrium_with": ["the phases into which the crystal would decompose, in its place", "O₂ gas at 1000 K and 1 bar", "solid Ca₃(BO₃)₂ from the Materials Project", "solid BeO from the Materials Project", "solid CaO from the Materials Project"]}, "unpaired_electrons": {"0": 1, "-1": 0}, "capture_of_a_carrier": {"charge_before": 0, "captures": "electron", "zero_phonon_line_eV": 3.92, "relaxation_energy_eV": 1.54, "mean_phonon_energy_meV": 66, "huang_rhys_factor": 23.5, "classical_barrier_to_nonradiative_capture_eV": 0.91, "emission_peak_if_radiative_eV": 2.37, "emission_width_at_300_K_eV": 0.81}}, "structure": {"cell": {"a": 5.293, "c": 17.506}, "sites": [["Sr", "6c", 0, 0, 0.2103], ["Ca", "3a", 0, 0, 0], ["B", "6c", 0, 0, 0.4224], ["O", "18h", 0.1504, 0.8496, 0.5773]], "relaxed_in": "r²SCAN", "starting_structure": "a calculated one from the Open Quantum Materials Database"}, "ground_state": {"method": "r²SCAN", "program": "our DFT code", "energy_above_hull_meV_per_atom": 30, "magnetic_order": "none"}, "notes_on_the_results": {"notes": ["The perfect crystal gains by a distortion that a defect or a carrier set off in another calculation, so it is probably unstable at 0 K, and these numbers are for the undistorted form.", "Aligned by the mean electrostatic potential, HSE06's valence-band top lies 0.80 eV below r²SCAN's, and its conduction-band bottom 0.25 eV above r²SCAN's, whose gap is 4.17 eV with the supercell's settings. Unless it is said below, a deep level stays put while those edges move, so its depth changes by that edge's shift.", "At the level (0/−1) the hole is localised on a pair of O that were 2.64 Å apart. Its energy is taken from the orbital that it empties, in the distorted cell with that orbital filled, since r²SCAN would spread it out, and moves with the valence-band top from r²SCAN to HSE06. It isn't known whether the defect can turn positive, since no starting structure put a second hole into the first one's distortion.", "At a charge of −1, it has 3 O at 1.52 Å, where B had 3 O at 1.38 Å. At a charge of 0 the defect has the localised hole. It is shared by two O, which close from 2.64 to 2.33 Å and hold 45% and 43% of its orbital.", "At a charge of +1 it or the atoms near it can rearrange, but the best such structure that was found misses being stable by 0.37 eV where it comes nearest: it has 3 O at 1.41 to 1.54 Å, where B had 3 O at 1.38 Å, and lies 0.3 Å off the site, and two O have formed a bond of 1.53 Å.", "These energies put the crystal 30 meV per atom above its competing phases of other formulas, so it is taken as level with them, which narrows the chemical potentials' range or fixes them.", "At a charge of 0 the defect can capture an electron from the conduction-band bottom, which frees 3.92 eV. The atoms then move, by 3.2 amu^½ Å in mass-weighted distance, and give 1.54 eV to phonons, so the emission peaks at 2.37 eV. Of that relaxation, 0.50 eV is the correction for the cell's size, mostly for the ions' polarisation beyond it. The motion and its forces are only those within the cell. By the forces that set off that motion, the phonons' mean energy is 66 meV, and so the Huang–Rhys factor is 23. That makes the band 0.75 eV wide at half its height in the cold, and 0.81 eV at 300 K. The two states' parabolas cross 0.91 eV up, which is the classical barrier to capture without light. Any error in HSE06's gap passes into these energies. Stiff modes rule the phonons' mean energy, so the Huang–Rhys factor is a lower bound. In our tests in GaN, this method's emission peaks were 0.15 to 0.9 eV too low.", "By this method a hole also traps itself in the perfect crystal, by 0.46 eV, so no more than the rest of its depth binds it to the defect.", "O₂ is taken as no richer than at 1000 K and 1 bar, and all else is at 0 K. With the Fermi level less than 2.38 eV below the conduction-band bottom its energy is below zero, so it would form until it had pushed the Fermi level back.", "Only the nearest neighbours are listed, so longer bonds may be left out. HSE06 often makes so wide a gap too narrow, by a few tenths of an eV or, in the widest, by over 2 eV, so levels may lie further from one edge or both than is given, and one just inside the true gap may be missed. The edges' error also passes into the formation energies of charged states, and of those with a shallow or localised carrier.", "The remaining notes are on the crystal's structure and ground state.", "Another structure of this formula, one from OQMD in space group C2/m, lies 27 meV per atom below the crystal."]}, "run_times": {"this_property": ["Our DFT code, r²SCAN single point (11 atoms, 108 k-points): 6 s on 4 vCPUs (AMD EPYC).", "Our DFT code, HSE06 single point with band energies (11 atoms, 50 k-points, bands at 1 k-point): 22 s on 16 vCPUs (AMD EPYC).", "Our DFT code, r²SCAN single point with band energies (11 atoms, 196 k-points, bands at 4 k-points): 11 s on 4 vCPUs (AMD EPYC).", "Our DFT code, r²SCAN DFPT Γ-point phonons, permittivity and Born charges with their ground state (11 atoms, 108 k-points, further k-points of its own for the field's response): 19 s on 16 vCPUs (AMD EPYC).", "pydefect, finite-size charge corrections, 11 runs: 2 to 4 s each on 4 vCPUs (AMD EPYC), summing to 31 s.", "Its runs, timed or not, include those on the perfect crystal, and any on an element, but not those behind its hull of competing phases."]}}